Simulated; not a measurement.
{"formula": "K3IrO5", "space_group": "P3_121", "property": "Mössbauer parameters", "of": {"nucleus": "193Ir"}, "method": {"name": "r²SCAN", "program": "dft", "known_error": "These runs use the DFT code's usual PAW data, as the ground state did."}, "notes": ["The hyperfine field rests on the calculated magnetic order, leaves out its orbital and dipolar parts, which can be as large, and isn't given as a value. It has hardly been tested at this nucleus, and may be several times off.", "Spin–orbit coupling is left out, which can move the gradients at and beside Ir. In our tests it moved some heavy elements' by next to nothing, and Bi's in Bi₂Se₃ by over half.", "The gradients are those of the magnetic state, whose order, uneven filling of the orbitals or slight distortion can give a site a gradient or an asymmetry that the structure's symmetry forbids.", "The gradient at Ir depends on how its open d shell is filled, which spin–orbit coupling, left out here, can change. In our tests on four salts of Fe with nearly degenerate d orbitals, the splittings were mostly 1.6 to 3 times too large.", "The remaining notes are on the crystal's structure and ground state.", "The magnetic orders were compared without spin–orbit coupling, which is strong on Ir, and can change which is lowest.", "r²SCAN can choose the wrong magnetic order, or give one to a crystal that really has none."], "caution": "The crystal's structure or ground state is in some doubt; see the notes after the results.", "values": {"sites": {"Ir": {"isomer_shift_mm_per_s": 2.04, "quadrupole_splitting_mm_per_s": -10.95, "Vzz_1e21_V_per_m2": -71.0, "asymmetry": 0.06, "Vzz_axis": "towards a neighbouring O", "contact_hyperfine_field_T": null}}}, "structure": {"cell": {"a": 6.1, "c": 14.479}, "sites": [["K", "3a", 0.2815, 0, "1/3"], ["K", "6c", 0.0883, 0.3739, 0.9162], ["Ir", "3b", 0.3807, 0, "5/6"], ["O", "3b", 0.6767, 0, "5/6"], ["O", "6c", 0.1538, 0.8473, 0.9245], ["O", "6c", 0.2249, 0.6946, 0.7646]], "relaxed_in": "r²SCAN", "starting_structure": "a guess, made by putting other elements into another crystal's structure, and relaxing or resizing it with learned potentials"}, "ground_state": {"method": "r²SCAN", "program": "dft", "energy_above_hull_meV_per_atom": 0, "magnetic_order": "antiferromagnetic"}, "notes_on_the_results": {"notes": ["The parameters are for atoms at rest. Velocities are for the γ ray of 73 keV. The splitting has the sign of eQVzz, for the ground level's tabulated quadrupole moment Q of +751 mb (Stone, IAEA, INDC(NDS)-0833, 2021).", "At Ir the calculation gives a contact hyperfine field of size 54.1 T.", "By Löwdin's projections in the DFT code, Ir's d orbitals hold 6.50 electrons, and dxy + dx²−y² − (dxz + dyz)/2 − dz² is −0.37, with z along the axis of Vzz. These counts move charge from anions to cations, so they compare only between sites with like neighbours, and to about 0.03 electron. A positive imbalance makes Vzz more positive, but uneven p orbitals, which aren't counted, often outweigh it.", "The isomer shift is against Ir metal, from the density at the nucleus by a straight line that is fitted to the measured shifts of 7 sites. So few sites make the known error itself unsure, and five of them are complex ions, which we calculated in salts of our own choice.", "The remaining notes are on the crystal's structure and ground state.", "Without a U, the gap in r²SCAN of a compound with moments on an open d shell can be several times too narrow.", "We don't give the band gap with spin–orbit coupling, which is in doubt."]}, "run_times": {"this_property": ["r²SCAN single point with electric field gradients (54 atoms, 54 k-points, spin-polarised): 2.9 min on 16 vCPUs (Intel Xeon).", "r²SCAN single point (54 atoms, 54 k-points, spin-polarised): 4.9 min on 16 vCPUs (Intel Xeon).", "Together these used 2.1 vCPU-hours."]}}